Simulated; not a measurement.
{"formula": "Pb3Zr2TiO9", "space_group": "Cm", "property": "spin–orbit splittings at the band edges", "method": {"name": "r²SCAN with spin–orbit coupling", "program": "dft", "known_error": "In our tests on 11 semiconductors with no atom heavier than tellurium, r²SCAN's split-off energies were typically 5% under the measured ones (in Carrier and Wei, arXiv:cond-mat/0403409), while its gaps are usually too narrow, and its spin splittings have had only one test against measurement (Sakano et al., arXiv:1205.3005)."}, "notes": ["The bands, and so the gap, were made self-consistent with spin–orbit coupling, with no atom moved.", "Coordinates of k are in the reciprocal axes of the conventional cell.", "The remaining notes are on the crystal's structure and ground state.", "In a wide-gap oxide of Ti, V, Nb, Ta, Mo or W, the gap in r²SCAN is typically 0 to 15% below the measured edge of absorption, by our tests.", "With spin–orbit coupling a gap in r²SCAN is usually too narrow, so it needn't be nearer the real one than the gap without."], "structure": {"cell": {"a": 5.765, "b": 17.286, "c": 4.225, "beta": 90.87}, "sites": [["Pb", "2a", 0, 0, 0], ["Pb", "4b", -0.0113, 0.3424, -0.0102], ["Zr", "4b", 0.0229, 0.166, 0.4331], ["Ti", "2a", 0.5265, 0, 0.453], ["O", "2a", 0.5393, 0, 0.8726], ["O", "4b", 0.0571, 0.1599, 0.9064], ["O", "4b", 0.2774, 0.4212, 0.3702], ["O", "4b", 0.3041, 0.2434, 0.3782], ["O", "4b", 0.299, 0.0799, 0.3712]], "relaxed_in": "r²SCAN", "starting_structure": "a calculated one from the Materials Project"}, "values": {"r²SCAN_gap_without_the_coupling_eV": 3.1, "r²SCAN_gap_with_the_coupling_eV": 2.91, "valence_top_at": "near k = (0.49, 0.53, 0)", "conduction_bottom_at": "near k = (0, 0.06, 0.5)", "valence_spin_splitting_meV": 12, "valence_spin_splitting_coefficient_α_eV_Å": 0.36, "conduction_spin_splitting_meV": 15, "conduction_spin_splitting_coefficient_α_eV_Å": 0.34}, "ground_state": {"method": "r²SCAN", "program": "dft", "energy_above_hull_meV_per_atom": 27, "magnetic_order": "none"}, "notes_on_the_results": {"notes": ["Without the coupling, neither edge is a threefold level that lies clear of the other bands, so no split-off energy is given.", "Spins at the valence edge: the band's two branches lie 12 meV apart. The edge lies 0.016 Å⁻¹ from the zone-boundary point k = (0.5, 0.5, 0), where time reversal makes them meet, and 2.9 meV higher than the band there. Near that point they part by 2αk, with a linear coefficient α of 0.36 eV Å roughly along [3 −1 1], 0.13 roughly along [3 1 3], and next to nothing at right angles to both. The spins mix Rashba's pattern with Dresselhaus's. Their component along any one axis makes up at most 88% of their squared length, with each direction of k weighted by its splitting squared. The points that are equivalent to it, or nearly, have other axes, and over them all the share is 58%. Rashba's pattern makes up 82% of the spins' squared length, with the same weights.", "Spins at the conduction edge: the band's two branches lie 15 meV apart. The edge lies 0.023 Å⁻¹ from the zone-boundary point k = (0, 0, 0.5), where time reversal makes them meet, and 3.8 meV lower than the band there. Near that point they part by 2αk, with a linear coefficient α of 0.34 eV Å roughly across [1 0 2] and next to nothing along it. The spins circle round the point at right angles to k, in Rashba's pattern. Their component along any one axis makes up at most 54% of their squared length, with each direction of k weighted by its splitting squared. But the spin–orbit field that splits the branches keeps less to one axis than the spins do, since they follow it more fully along some axes than along others. The field's share, which is the largest α² over the sum of α² along α's three principal axes, is 50%, and counts as the overall share. Rashba's pattern makes up 98% of the spins' squared length, with the same weights."]}, "run_times": {"this_property": ["r²SCAN+SOC single point with band energies (15 atoms, 48 k-points, with a search for the band edges over many further k-points): 64 s on 16 vCPUs (AMD EPYC)."]}}